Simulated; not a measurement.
{"material": "P4/mmm FePt(101) on I4/mmm WSi₂(110)", "family": "joints between two conductors", "design": {"substrate": "WSi2", "film": "FePt", "fit": 1}, "method": "One abrupt interface between two stoichiometric slabs in vacuum, at 0 K, with the film strained to the substrate. Indices are on the axes of each space group's standard setting. Each crystal was relaxed beforehand in r²SCAN+rVV10 in VASP. The learned potential PET-MAD ranked its faces and endings, and with D3 chose the arrangement, and but for magnetic metals and some other magnets set the film's thinning and inner displacements and each slab's far face, which DFT holds as they are. r²SCAN+rVV10 in our DFT code (PAW, 480 eV, dipole correction) relaxed up to 6 Å on each side of the interface, and the same atoms of each slab alone, for up to three pairs of endings. The values are those of the pair with the highest work of separation less the cost of its two cuts, which is the potential's less what the bare slabs gain in DFT.", "check_against_measurements": {"summary": "The works were compared with published values for 30 pairs. The 6 pairs of solid elements, whose values rest on estimated surface energies, were 0.27 J/m² off (root mean square), but the 24 of a metal on a carbide, nitride or boride, mostly measured as liquid drops and then raised by 28% (the median by which the solid metals' calculated surface energies exceed their liquids' measured surface tensions), were 1.3 J/m² too high on average, and their differences hardly beat predicting none (1.15 against 1.26 J/m²). The work functions of 41 faces, nearly all of elements, were 0.31 eV off, and 0.11 eV too low on average. Works between other compounds, and the distance, are unchecked. About a fifth of the library was added after this comparison: most of its magnets, ordered alloys and semimetals, every crystal of over 24 atoms, and those with Pr, Nd or a noble gas.", "properties": {"work of separation": {"bar": "missed, with an error in a change of 1.18 J/m², against a bar of 0.45 and 1.44 for predicting no change", "least_change_taken_as_resolved": "1.45 J/m²"}, "contact potential": {"bar": "missed, with an error in a change of 0.41 eV, against a bar of 0.30 and 0.82 for predicting no change", "least_change_taken_as_resolved": "0.45 eV"}}}, "warnings": ["Nothing tests how far the two crystals would react in time, or whether this interface could be grown. Other faces, endings or oxygen contents can give very different values."], "substrate": {"formula": "WSi2", "space_group": "I4/mmm", "lattice_lengths_A": [3.204, 3.204, 7.795], "face": "(110)", "cells_in_the_ending": 1, "outer_planes_before_relaxing": "WSi₂, WSi₂ at 2.3 Å", "on_the_relaxed_bare_face": "each element's outermost atom lies at a depth of 0.0 Å for Si and 0.2 Å for W", "bare_work_function_eV": 4.29}, "film": {"formula": "FePt", "space_group": "P4/mmm", "lattice_lengths_A": [2.727, 2.727, 3.709], "face": "(101)", "cells_in_the_ending": 1, "outer_planes_before_relaxing": "FePt, FePt at 2.2 Å", "on_the_relaxed_bare_face": "each element's outermost atom lies at a depth of 0.0 Å for Fe and 0.3 Å for Pt", "note": "The lattice lengths are the unstrained crystal's, and the bare levels the strained film's.", "bare_work_function_eV": 4.8}, "fit": "3 cells of FePt(101) on 2 of WSi₂(110), with [10-1] along [1-11], in 35.3 Å² and 72 atoms; the film is strained by −2.1% and −4.3% in the plane and +3.5% along its normal", "values": {"work_of_separation_J_per_m2": 3.99, "shortest_distance_across_A": 2.57, "contact_potential_eV": 0.51}, "standard_errors": {}, "definitions": {"work_of_separation_J_per_m2": "The energy to part the interface into two relaxed slabs, with the film still strained.", "shortest_distance_across_A": "The shortest distance between an atom of the substrate and one of the film.", "contact_potential_eV": "The film's work function less the substrate's, on the bare faces that join."}, "search": ["the learned potential PET-MAD, with D3's dispersion, relaxed 32 placings, and has a work of separation of 4.90 J/m² for this one", "WSi₂ ends, before relaxing and in one cell of its face, in WSi₂, WSi₂ at 2.3 Å", "FePt ends, before relaxing and in one cell of its face, in FePt, FePt at 2.2 Å", "FePt's (101) is (111) on the fcc-like axes that are often used for it", "the potential has no spin, and was given Cr in place of Fe", "in the search, ferromagnetic FePt kept its bulk's structure throughout"], "other_endings": [], "bonding": "shortest distance across 2.57 Å (Pt–Si, the film's atom first); contacts within 1.17 times their covalent radii and 0.7 Å of both atoms' shortest: Pt–Si 17.0 per nm² at 2.57–2.66 Å, Fe–Si 17.0 per nm² at 2.66–2.76 Å, Fe–W 8.5 per nm² at 2.69–2.81 Å, Pt–W 8.5 per nm² at 2.74–2.78 Å", "structure": {"cell_A": [[4.508, 0.0, 0.0], [0.045, 7.834, 0.0], [0.0, 0.0, 38.4]], "symbols": "W Si Si W Si Si W Si Si W Si Si W Si Si W Si Si W Si Si W Si Si W Si Si W Si Si W Si Si W Si Si Fe Pt Fe Pt Fe Pt Fe Pt Fe Pt Fe Pt Fe Pt Fe Pt Fe Pt Fe Pt Fe Pt Fe Pt Fe Pt Fe Pt Fe Pt Fe Pt Fe Pt Fe Pt", "substrate_atoms": 36, "positions_from_the_learned_potential_A": [[1.14, 1.96, 6.93], [3.37, 3.28, 6.77], [3.41, 0.64, 6.77], [0.0, 0.0, 9.13], [2.26, 1.31, 9.05], [0.02, 2.61, 9.05], [1.14, 1.96, 11.33], [3.39, 3.27, 11.33], [3.39, 0.65, 11.33], [4.51, 0.0, 13.58], [2.25, 1.31, 13.58], [0.03, 2.6, 13.58], [1.14, 1.96, 15.83], [3.41, 3.26, 15.83], [3.38, 0.65, 15.82], [4.51, 7.81, 17.99], [2.25, 1.27, 18.14], [0.02, 2.62, 18.14], [3.42, 5.88, 6.93], [1.14, 7.2, 6.77], [1.18, 4.56, 6.77], [2.28, 3.92, 9.13], [0.03, 5.22, 9.05], [2.29, 6.53, 9.05], [3.42, 5.88, 11.33], [1.16, 7.19, 11.33], [1.16, 4.57, 11.33], [2.28, 3.91, 13.58], [4.53, 5.22, 13.58], [2.3, 6.52, 13.58], [3.42, 5.87, 15.8], [1.17, 7.18, 15.82], [1.16, 4.57, 15.84], [2.31, 3.92, 18.0], [0.03, 5.25, 18.14], [2.29, 6.55, 18.12], [0.34, 1.39, 31.63], [2.61, 2.69, 31.63], [1.93, 1.39, 29.36], [4.19, 2.69, 29.36], [3.51, 1.39, 27.08], [1.26, 2.69, 27.08], [0.58, 1.39, 24.81], [2.84, 2.69, 24.81], [2.16, 1.39, 22.54], [4.43, 2.69, 22.54], [3.75, 1.39, 20.26], [1.5, 2.69, 20.26], [0.36, 4.0, 31.63], [2.62, 5.31, 31.63], [1.94, 4.0, 29.36], [4.2, 5.31, 29.36], [3.52, 4.0, 27.08], [1.28, 5.31, 27.08], [0.6, 4.0, 24.81], [2.86, 5.31, 24.81], [2.18, 4.0, 22.54], [4.44, 5.31, 22.54], [3.76, 4.0, 20.26], [1.51, 5.31, 20.26], [0.37, 6.61, 31.63], [2.59, 0.08, 31.63], [1.96, 6.61, 29.36], [4.17, 0.08, 29.36], [3.54, 6.61, 27.08], [1.25, 0.08, 27.08], [0.61, 6.61, 24.81], [2.83, 0.08, 24.81], [2.19, 6.61, 22.54], [4.41, 0.08, 22.54], [3.78, 6.61, 20.26], [1.48, 0.08, 20.26]], "relaxed_positions_A": [[1.14, 1.96, 6.93], [3.37, 3.28, 6.77], [3.41, 0.64, 6.77], [0.0, 0.0, 9.13], [2.26, 1.31, 9.05], [0.02, 2.61, 9.05], [1.14, 1.96, 11.33], [3.39, 3.27, 11.33], [3.39, 0.65, 11.33], [4.51, 0.01, 13.59], [2.26, 1.31, 13.6], [0.03, 2.61, 13.6], [1.14, 1.97, 15.86], [3.41, 3.28, 15.85], [3.39, 0.66, 15.87], [4.5, 7.82, 18.07], [2.25, 1.33, 18.2], [0.02, 2.63, 18.18], [3.42, 5.88, 6.93], [1.14, 7.2, 6.77], [1.18, 4.56, 6.77], [2.28, 3.92, 9.13], [0.03, 5.22, 9.05], [2.29, 6.53, 9.05], [3.42, 5.88, 11.33], [1.16, 7.19, 11.33], [1.16, 4.57, 11.33], [2.28, 3.92, 13.59], [4.53, 5.23, 13.6], [2.3, 6.53, 13.6], [3.43, 5.89, 15.84], [1.16, 7.19, 15.88], [1.17, 4.58, 15.87], [2.31, 3.92, 18.03], [0.03, 5.22, 18.18], [2.29, 6.54, 18.19], [0.5, 1.36, 31.63], [2.76, 2.67, 31.63], [2.08, 1.36, 29.36], [4.34, 2.67, 29.36], [3.66, 1.36, 27.08], [1.42, 2.67, 27.08], [0.74, 1.36, 24.82], [2.99, 2.67, 24.87], [2.23, 1.37, 22.62], [4.5, 2.68, 22.63], [3.75, 1.36, 20.42], [1.46, 2.69, 20.32], [0.51, 3.97, 31.63], [2.78, 5.28, 31.63], [2.1, 3.97, 29.36], [4.36, 5.28, 29.36], [3.68, 3.97, 27.08], [1.43, 5.28, 27.08], [0.75, 3.98, 24.82], [3.01, 5.28, 24.85], [2.25, 3.98, 22.58], [4.52, 5.29, 22.6], [3.71, 3.99, 20.44], [1.52, 5.29, 20.3], [0.53, 6.58, 31.63], [2.75, 0.05, 31.63], [2.11, 6.58, 29.36], [4.33, 0.05, 29.36], [3.69, 6.58, 27.08], [1.4, 0.05, 27.08], [0.77, 6.59, 24.82], [2.98, 0.06, 24.87], [2.26, 6.6, 22.62], [4.48, 0.07, 22.61], [3.8, 6.63, 20.38], [1.53, 0.08, 20.35]], "largest_force_eV_per_A": 0.051}, "run_times": ["structure search with the learned potential PET-MAD and D3 (72 atoms): 120 s on 16 vCPUs (AMD EPYC).", "r²SCAN+rVV10 relaxation of a slab in our DFT code, 3 runs (36 to 72 atoms): 43 to 734 s each on 16 vCPUs (AMD EPYC).", "r²SCAN+rVV10 single point of a slab in our DFT code, 3 runs (36 to 72 atoms): 16 to 359 s each on 16 vCPUs (AMD EPYC, Intel Xeon)."]}